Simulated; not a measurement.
{"formula": "Pr7Co6Al7", "space_group": "P4/mbm", "property": "magnetic ordering temperature, exchange couplings and magnons", "method": {"name": "r²SCAN linear response, with a classical Monte Carlo", "program": "Our DFT code and UppASD 6.0.2"}, "notes": ["The spins are turned slightly, with all the electrons free to relax, and the energy is mapped on E = −Σ J e·e over pairs of unit vectors, so a positive J favours parallel spins.", "The response is on a k-mesh of 54 points, with 812 empty bands and a smearing of 0.1 eV.", "The Curie–Weiss temperature is much rougher than an ordering temperature, and can have the wrong sign where couplings compete.", "A coupling's neighbours are the number of such pairs that an atom of its first site has, on average.", "An element's sites are numbered as they come in the structure.", "The remaining notes are on the crystal's structure and ground state.", "Pr is calculated as trivalent, with its 4f electrons held in the core, so their moment and levels are left out. Its PAW file is pslibrary's, regenerated with an added f projector that was set by agreement with VASP.", "r²SCAN puts the magnetic metals Cr, Fe and Co too low in energy beside many of their compounds, so one that has been made can seem unstable, most of all where that element is among its competing phases.", "r²SCAN can give a metal moments that are too large, or that the real one lacks, and can choose the wrong order."], "caution": "Some of these results are doubtful; see the notes after them.", "structure": {"cell": {"a": 13.943, "c": 4.213}, "sites": [["Pr", "2a", 0, 0, 0], ["Pr", "4h", 0.133, 0.633, 0.5], ["Pr", "8i", 0.0451, 0.2613, 0], ["Co", "4h", 0.4272, 0.9272, 0.5], ["Co", "8i", 0.169, 0.7879, 0], ["Al", "2d", 0, 0.5, 0], ["Al", "4h", 0.2876, 0.7876, 0.5], ["Al", "8j", 0.1017, 0.8602, 0.5]], "relaxed_in": "r²SCAN", "starting_structure": "a measured one from the Crystallography Open Database"}, "values": {"neel_temperature_without_4f_moments_K": null, "mean_field_temperature_without_4f_moments_K": 386, "curie_weiss_temperature_without_4f_moments_K": -192, "model_keeps_the_order": true, "magnon_bandwidth_meV": 275, "fastest_magnon_speed_km_per_s": 49, "slowest_magnon_speed_km_per_s": 23, "mean_spins_within_spheres_μB": {"Co1": 1.28, "Co2": 0.9}, "chief_couplings": [{"pair": "Co2–Co2", "distance_Å": 2.34, "neighbours": 1, "spins": "parallel", "J_meV": 48.0}, {"pair": "Co2–Co2", "distance_Å": 4.21, "neighbours": 2, "spins": "opposed", "J_meV": -6.1}, {"pair": "Co2–Co2", "distance_Å": 5.35, "neighbours": 2, "spins": "opposed", "J_meV": -6.2}, {"pair": "Co1–Co1", "distance_Å": 2.87, "neighbours": 1, "spins": "opposed", "J_meV": -33.7}, {"pair": "Co1–Co1", "distance_Å": 4.21, "neighbours": 2, "spins": "opposed", "J_meV": -23.6}, {"pair": "Co1–Co1", "distance_Å": 5.1, "neighbours": 1, "spins": "parallel", "J_meV": 6.2}, {"pair": "Co1–Co1", "distance_Å": 5.1, "neighbours": 1, "spins": "parallel", "J_meV": 3.8}, {"pair": "Co1–Co2", "distance_Å": 4.6, "neighbours": 2, "spins": "opposed", "J_meV": -5.5}, {"pair": "Co1–Co2", "distance_Å": 4.6, "neighbours": 2, "spins": "parallel", "J_meV": -3.4}]}, "ground_state": {"method": "r²SCAN", "program": "our DFT code", "energy_above_hull_meV_per_atom": 84, "magnetic_order_without_4f_moments": "antiferromagnetic"}, "notes_on_the_results": {"notes": ["In this calculation it is a metal. The 4f spins of Pr are left out, since those electrons are held in the core. So these results are for the other spins alone. In the real crystal the 4f spins couple to those, which can change the order, its temperature and its magnons, most where the other spins' own couplings are weak.", "All of one atom's couplings add up to: Co1 +106, Co2 +73.1 meV. In such a sum each counts as positive where it favours this order. The model fades them out between 7 and 14 Å, and each sum is of the faded ones, though the chief couplings are given whole. Pairs that the crystal's symmetry relates have different couplings in this order, which no Heisenberg model on a rigid lattice would give. One cause may be that the order strains the cell, so that the pairs' lengths differ from those listed by up to 0.02 Å. The couplings are therefore averaged for all but the magnons, and then add up to: Co1 +99.6, Co2 +70.1 meV. In the model, parallel spins lie 57 meV per spin above this order, with the structure held.", "This order isn't quite stable in the model, but cooling it in UppASD finds nothing that is lower by a thousandth of its energy.", "In a classical Monte Carlo (UppASD) it orders at 72 K, against 386 K in mean field. Many other orders have almost the same energy, and the order in which the simulated sample began may only be frozen in, so the Monte Carlo's figure is an upper bound.", "The magnons are from linear spin-wave theory without anisotropy. The higher magnons would be broadened by the electrons' spin flips.", "The remaining notes are on the crystal's structure and ground state.", "In its magnetic order, a distortion shifts atoms by up to 0.02 Å, which is averaged out in the structure that is given."]}, "run_times": {"this_property": ["Our DFT code, r²SCAN single point (80 atoms, 12 k-points, spin-polarised, light settings): 40 s on 16 vCPUs (AMD EPYC).", "Our DFT code, r²SCAN single point with exchange couplings (80 atoms, 54 k-points, spin-polarised): 15 h on 32 vCPUs (Intel Xeon).", "UppASD, classical Heisenberg Monte Carlo temperature scan with the model's ground state and spin waves (24 spins and 1,988 couplings per cell, supercells of some thousands of spins): 43 s on 16 vCPUs (AMD EPYC).", "Together these used 479 vCPU-hours."]}}